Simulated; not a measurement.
{"formula": "RbBi(SCN)4", "space_group": "P2_12_12", "property": "Raman spectrum", "method": {"name": "harmonic modes at Γ, from force constants, Born charges and Raman tensors by perturbation theory in r²SCAN, with Placzek's formula for a powder's areas at 532 nm and 300 K, off resonance", "program": "The DFT code, with our own scripts for the modes, their symmetries and their areas", "known_error": "In our tests on 40 insulators, half of 110 measured Raman lines were met within 1.4%, and nine in ten within 7%; the line of largest area was the one that is measured strongest in 8 of 10 crystals (whose spectra we took from memory), and no efficiency was set against a measured one."}, "notes": ["Strongest means of largest area. Widths aren't calculated, and a narrow line may stand taller.", "Only a few kinds of bond are examined in naming a mode's motion, so it may also stretch others.", "Polar modes are given at their transverse frequencies, with only the Raman area that is scattered within about 15 cm⁻¹ of those. Their longitudinal and oblique waves scatter at other frequencies, and are left out of the lines, the total and the shares.", "The vibrations are calculated without spin–orbit coupling, which can shift them with such heavy atoms.", "Stability away from Γ wasn't calculated.", "The remaining notes are on the crystal's structure and ground state.", "Without spin–orbit coupling, the gap in r²SCAN of a compound of Pb, Bi or Po can be far wider than the real one, as it is in PbTe and Bi₂Te₃.", "With spin–orbit coupling a gap in r²SCAN is usually too narrow, so it needn't be nearer the real one than the gap without."], "caution": "Some of these results are doubtful; see the notes after them.", "values": {"lines_allowed_by_symmetry": 81, "strongest_line_cm-1": 89, "strongest_line_percent_of_area": 23, "strongest_line_efficiency_1e-9_per_cm_per_sr": 1300, "total_efficiency_1e-9_per_cm_per_sr": 5400, "lines": [{"frequency_cm-1": 30, "symmetry": "A", "area_percent_of_strongest": null, "kinetic_energy_and_motion": "Bi 49%, Rb 26%"}, {"frequency_cm-1": 35, "symmetry": "B2", "area_percent_of_strongest": null, "kinetic_energy_and_motion": "Bi 45%, Rb 38%"}, {"frequency_cm-1": 42, "symmetry": "B3", "area_percent_of_strongest": null, "kinetic_energy_and_motion": "Rb 67%, S 17%"}, {"frequency_cm-1": 48, "symmetry": "B2", "area_percent_of_strongest": null, "kinetic_energy_and_motion": "Rb 48%, S 22%, Bi 19%"}, {"frequency_cm-1": 50, "symmetry": "B1", "area_percent_of_strongest": "<1", "kinetic_energy_and_motion": "Rb 72%, Bi 21%"}, {"frequency_cm-1": 51, "symmetry": "A", "area_percent_of_strongest": 11, "kinetic_energy_and_motion": "Rb 67%, Bi 26%"}, {"frequency_cm-1": 60, "symmetry": "B3", "area_percent_of_strongest": 2, "kinetic_energy_and_motion": "S 38%, Bi 19%, Rb 16%; shifts SCN groups"}, {"frequency_cm-1": 61, "symmetry": "B2", "area_percent_of_strongest": 2, "kinetic_energy_and_motion": "S 47%, Rb 23%; shifts SCN groups"}, {"frequency_cm-1": 62, "symmetry": "B3", "area_percent_of_strongest": 2, "kinetic_energy_and_motion": "Bi 53%, S 23%"}, {"frequency_cm-1": 66, "symmetry": "A", "area_percent_of_strongest": 16, "kinetic_energy_and_motion": "S 68%, N 16%; shifts SCN groups"}, {"frequency_cm-1": 68, "symmetry": "B3", "area_percent_of_strongest": 2, "kinetic_energy_and_motion": "Rb 76%"}, {"frequency_cm-1": 68, "symmetry": "B2", "area_percent_of_strongest": 5, "kinetic_energy_and_motion": "S 66%; shifts SCN groups"}, {"frequency_cm-1": 73, "symmetry": "B2", "area_percent_of_strongest": "<1", "kinetic_energy_and_motion": "Rb 56%, Bi 17%"}, {"frequency_cm-1": 76, "symmetry": "B1", "area_percent_of_strongest": 6, "kinetic_energy_and_motion": "S 80%; shifts SCN groups"}, {"frequency_cm-1": 77, "symmetry": "B3", "area_percent_of_strongest": 18, "kinetic_energy_and_motion": "S 54%, Bi 28%"}, {"frequency_cm-1": 80, "symmetry": "B1", "area_percent_of_strongest": 3, "kinetic_energy_and_motion": "S 71%; shifts SCN groups"}, {"frequency_cm-1": 89, "symmetry": "A", "area_percent_of_strongest": 100, "kinetic_energy_and_motion": "S 83%; shifts SCN groups"}, {"frequency_cm-1": 89, "symmetry": "B2", "area_percent_of_strongest": 4, "kinetic_energy_and_motion": "S 49%, Bi 18%, N 17%"}, {"frequency_cm-1": 93, "symmetry": "A", "area_percent_of_strongest": 2, "kinetic_energy_and_motion": "S 70%, N 17%; shifts SCN groups"}, {"frequency_cm-1": 94, "symmetry": "B3", "area_percent_of_strongest": 3, "kinetic_energy_and_motion": "S 78%; shifts SCN groups"}, {"frequency_cm-1": 102, "symmetry": "B2", "area_percent_of_strongest": 3, "kinetic_energy_and_motion": "S 64%; shifts SCN groups"}, {"frequency_cm-1": 107, "symmetry": "B1", "area_percent_of_strongest": 2, "kinetic_energy_and_motion": "S 50%, N 33%, C 16%; shifts SCN groups"}, {"frequency_cm-1": 109, "symmetry": "A", "area_percent_of_strongest": 8, "kinetic_energy_and_motion": "S 73%; shifts SCN groups"}, {"frequency_cm-1": 110, "symmetry": "B3", "area_percent_of_strongest": "<1", "kinetic_energy_and_motion": "S 44%, N 31%, C 17%; shifts SCN groups"}, {"frequency_cm-1": 115, "symmetry": "B3", "area_percent_of_strongest": 2, "kinetic_energy_and_motion": "N 42%, S 41%, C 15%; shifts SCN groups"}, {"frequency_cm-1": 120, "symmetry": "B1", "area_percent_of_strongest": 2, "kinetic_energy_and_motion": "S 81%; shifts SCN groups"}, {"frequency_cm-1": 122, "symmetry": "B2", "area_percent_of_strongest": 1, "kinetic_energy_and_motion": "S 72%; shifts SCN groups"}, {"frequency_cm-1": 122, "symmetry": "A", "area_percent_of_strongest": 20, "kinetic_energy_and_motion": "S 74%; shifts SCN groups"}, {"frequency_cm-1": 127, "symmetry": "B3", "area_percent_of_strongest": 5, "kinetic_energy_and_motion": "S 77%; shifts SCN groups"}, {"frequency_cm-1": 127, "symmetry": "B1", "area_percent_of_strongest": 7, "kinetic_energy_and_motion": "S 75%; shifts SCN groups"}, {"frequency_cm-1": 128, "symmetry": "B2", "area_percent_of_strongest": 2, "kinetic_energy_and_motion": "S 53%, N 39%; turns SCN groups"}, {"frequency_cm-1": 138, "symmetry": "B3", "area_percent_of_strongest": 1, "kinetic_energy_and_motion": "S 58%, N 23%; shifts SCN groups"}, {"frequency_cm-1": 142, "symmetry": "B2", "area_percent_of_strongest": 4, "kinetic_energy_and_motion": "S 60%, N 18%; shifts SCN groups"}, {"frequency_cm-1": 147, "symmetry": "A", "area_percent_of_strongest": "<1", "kinetic_energy_and_motion": "S 63%, N 19%, C 17%; shifts SCN groups"}, {"frequency_cm-1": 153, "symmetry": "B1", "area_percent_of_strongest": "<1", "kinetic_energy_and_motion": "S 57%, N 26%, C 17%; shifts SCN groups"}, {"frequency_cm-1": 163, "symmetry": "B1", "area_percent_of_strongest": "<1", "kinetic_energy_and_motion": "N 63%, S 21%; turns SCN groups"}, {"frequency_cm-1": 167, "symmetry": "A", "area_percent_of_strongest": 3, "kinetic_energy_and_motion": "N 66%, S 16%; turns SCN groups"}, {"frequency_cm-1": 174, "symmetry": "B2", "area_percent_of_strongest": "<1", "kinetic_energy_and_motion": "N 64%, C 17%; turns SCN groups"}, {"frequency_cm-1": 182, "symmetry": "B3", "area_percent_of_strongest": 4, "kinetic_energy_and_motion": "N 57%, S 17%; turns SCN groups"}, {"frequency_cm-1": 192, "symmetry": "A", "area_percent_of_strongest": 5, "kinetic_energy_and_motion": "N 68%, S 16%, C 15%; turns SCN groups"}, {"frequency_cm-1": 195, "symmetry": "B3", "area_percent_of_strongest": 5, "kinetic_energy_and_motion": "N 69%, S 16%; turns SCN groups"}, {"frequency_cm-1": 197, "symmetry": "B1", "area_percent_of_strongest": 3, "kinetic_energy_and_motion": "N 63%, S 20%, C 16%; turns SCN groups"}, {"frequency_cm-1": 207, "symmetry": "B2", "area_percent_of_strongest": "<1", "kinetic_energy_and_motion": "N 63%, C 18%; turns SCN groups"}, {"frequency_cm-1": 259, "symmetry": "B1", "area_percent_of_strongest": "<1", "kinetic_energy_and_motion": "N 63%, C 25%; turns SCN groups"}, {"frequency_cm-1": 260, "symmetry": "A", "area_percent_of_strongest": 3, "kinetic_energy_and_motion": "N 66%, C 23%; turns SCN groups"}, {"frequency_cm-1": 267, "symmetry": "B2", "area_percent_of_strongest": "<1", "kinetic_energy_and_motion": "N 65%, C 26%; turns SCN groups"}, {"frequency_cm-1": 282, "symmetry": "B3", "area_percent_of_strongest": "<1", "kinetic_energy_and_motion": "N 58%, C 28%; turns SCN groups"}, {"frequency_cm-1": 308, "symmetry": "B1", "area_percent_of_strongest": 3, "kinetic_energy_and_motion": "N 63%, C 30%; turns SCN groups"}, {"frequency_cm-1": 312, "symmetry": "A", "area_percent_of_strongest": 86, "kinetic_energy_and_motion": "N 61%, C 29%; turns SCN groups"}, {"frequency_cm-1": 478, "symmetry": "B2", "area_percent_of_strongest": "<1", "kinetic_energy_and_motion": "C 74%, N 20%; bends SCN groups"}, {"frequency_cm-1": 480, "symmetry": "B3", "area_percent_of_strongest": "<1", "kinetic_energy_and_motion": "C 73%, N 21%; bends SCN groups"}, {"frequency_cm-1": 481, "symmetry": "A", "area_percent_of_strongest": "<1", "kinetic_energy_and_motion": "C 74%, N 20%; bends SCN groups"}, {"frequency_cm-1": 483, "symmetry": "B1", "area_percent_of_strongest": "<1", "kinetic_energy_and_motion": "C 73%, N 22%; bends SCN groups"}, {"frequency_cm-1": 490, "symmetry": "B3", "area_percent_of_strongest": "<1", "kinetic_energy_and_motion": "C 75%, N 20%; bends SCN groups"}, {"frequency_cm-1": 492, "symmetry": "B2", "area_percent_of_strongest": "<1", "kinetic_energy_and_motion": "C 73%, N 21%; bends SCN groups"}, {"frequency_cm-1": 498, "symmetry": "A", "area_percent_of_strongest": "<1", "kinetic_energy_and_motion": "C 76%, N 19%; bends SCN groups"}, {"frequency_cm-1": 499, "symmetry": "B1", "area_percent_of_strongest": "<1", "kinetic_energy_and_motion": "C 76%, N 19%; bends SCN groups"}, {"frequency_cm-1": 505, "symmetry": "B3", "area_percent_of_strongest": "<1", "kinetic_energy_and_motion": "C 70%, N 25%; bends SCN groups"}, {"frequency_cm-1": 505, "symmetry": "B2", "area_percent_of_strongest": "<1", "kinetic_energy_and_motion": "C 70%, N 24%; bends SCN groups"}, {"frequency_cm-1": 513, "symmetry": "A", "area_percent_of_strongest": 9, "kinetic_energy_and_motion": "C 67%, N 28%; bends SCN groups"}, {"frequency_cm-1": 516, "symmetry": "B1", "area_percent_of_strongest": 3, "kinetic_energy_and_motion": "C 67%, N 28%; bends SCN groups"}, {"frequency_cm-1": 535, "symmetry": "B2", "area_percent_of_strongest": "<1", "kinetic_energy_and_motion": "C 65%, N 31%; bends SCN groups"}, {"frequency_cm-1": 537, "symmetry": "B3", "area_percent_of_strongest": 1, "kinetic_energy_and_motion": "C 63%, N 33%; bends SCN groups"}, {"frequency_cm-1": 538, "symmetry": "A", "area_percent_of_strongest": 11, "kinetic_energy_and_motion": "C 63%, N 34%; bends SCN groups"}, {"frequency_cm-1": 538, "symmetry": "B1", "area_percent_of_strongest": "<1", "kinetic_energy_and_motion": "C 64%, N 33%; bends SCN groups"}, {"frequency_cm-1": 820, "symmetry": "B3", "area_percent_of_strongest": "<1", "kinetic_energy_and_motion": "S 41%, N 40%, C 19%; stretches C–S"}, {"frequency_cm-1": 821, "symmetry": "B1", "area_percent_of_strongest": "<1", "kinetic_energy_and_motion": "S 41%, N 40%, C 19%; stretches C–S"}, {"frequency_cm-1": 822, "symmetry": "B2", "area_percent_of_strongest": "<1", "kinetic_energy_and_motion": "S 41%, N 40%, C 19%; stretches C–S"}, {"frequency_cm-1": 823, "symmetry": "A", "area_percent_of_strongest": 2, "kinetic_energy_and_motion": "S 41%, N 40%, C 19%; stretches C–S"}, {"frequency_cm-1": 851, "symmetry": "B2", "area_percent_of_strongest": "<1", "kinetic_energy_and_motion": "N 42%, S 41%, C 18%; stretches C–S"}, {"frequency_cm-1": 852, "symmetry": "B3", "area_percent_of_strongest": "<1", "kinetic_energy_and_motion": "N 41%, S 40%, C 18%; stretches C–S"}, {"frequency_cm-1": 853, "symmetry": "B1", "area_percent_of_strongest": "<1", "kinetic_energy_and_motion": "N 42%, S 40%, C 18%; stretches C–S"}, {"frequency_cm-1": 853, "symmetry": "A", "area_percent_of_strongest": 2, "kinetic_energy_and_motion": "N 42%, S 40%, C 18%; stretches C–S"}, {"frequency_cm-1": 2007, "symmetry": "A", "area_percent_of_strongest": 1, "kinetic_energy_and_motion": "C 63%, N 36%; stretches C–N"}, {"frequency_cm-1": 2008, "symmetry": "B3", "area_percent_of_strongest": 8, "kinetic_energy_and_motion": "C 63%, N 36%; stretches C–N"}, {"frequency_cm-1": 2015, "symmetry": "B2", "area_percent_of_strongest": 1, "kinetic_energy_and_motion": "C 63%, N 36%; stretches C–N"}, {"frequency_cm-1": 2016, "symmetry": "B1", "area_percent_of_strongest": "<1", "kinetic_energy_and_motion": "C 63%, N 36%; stretches C–N"}, {"frequency_cm-1": 2048, "symmetry": "B3", "area_percent_of_strongest": "<1", "kinetic_energy_and_motion": "C 62%, N 38%; stretches C–N"}, {"frequency_cm-1": 2051, "symmetry": "B2", "area_percent_of_strongest": "<1", "kinetic_energy_and_motion": "C 62%, N 38%; stretches C–N"}, {"frequency_cm-1": 2062, "symmetry": "A", "area_percent_of_strongest": 36, "kinetic_energy_and_motion": "C 62%, N 38%; stretches C–N"}, {"frequency_cm-1": 2105, "symmetry": "B1", "area_percent_of_strongest": 3, "kinetic_energy_and_motion": "C 62%, N 38%; stretches C–N"}], "optical_modes_by_where_symmetry_allows_them": {"Raman": "20A", "Raman and infrared": "19B1 + 21B2 + 21B3"}, "mean_electronic_permittivity": 3.97}, "structure": {"cell": {"a": 7.886, "b": 11.153, "c": 6.583}, "sites": [["Rb", "2a", 0, 0, 0.1547], ["Bi", "2b", 0, 0.5, 0.5347], ["C", "4c", 0.0427, 0.3657, 0.9444], ["C", "4c", 0.196, 0.7562, 0.614], ["N", "4c", 0.1263, 0.4001, 0.8056], ["N", "4c", 0.2161, 0.6516, 0.598], ["S", "4c", 0.0744, 0.6796, 0.1275], ["S", "4c", 0.1645, 0.8987, 0.6387]], "relaxed_in": "r²SCAN", "starting_structure": "a measured one from the Crystallography Open Database"}, "ground_state": {"method": "r²SCAN", "program": "dft", "energy_above_hull_meV_per_atom": 250, "magnetic_order": "none"}, "notes_on_the_results": {"notes": ["Its lines under 50 cm⁻¹ aren't counted among the strongest, in the shares or in the efficiencies. They lie close to the laser's own line, and their areas go nearly as the inverse square of an unsure frequency. As calculated, and in percent of the strongest line above 50 cm⁻¹, those areas are 30 at 30, 2 at 35, 3 at 42 and under 1 at 48 cm⁻¹.", "The line at 312 cm⁻¹ is 86% as strong as the strongest, so a small error could make them change places.", "In the vibration at 89 cm⁻¹, with the largest move of an atom taken as 0.1 Å, the first-order changes of length include 0.00 to +0.02 Å for Bi–N (2.33 to 2.44 Å long, and changing most at 2.33).", "For the three strongest lines above 50 cm⁻¹, the sites with at least 15% of the kinetic energy are: S1 (71%) in the A line at 89 cm⁻¹; N1 (56%) and C1 (28%) in the A line at 312 cm⁻¹; C2 (62%) and N2 (38%) in the A line at 2062 cm⁻¹. An element's sites are numbered in the structure's order.", "The remaining notes are on the crystal's structure and ground state.", "The crystal's relaxation moved far from the starting structure."]}, "run_times": {"this_property": ["r²SCAN DFPT Γ-point phonons, permittivity and Born charges with their ground state (28 atoms, 18 k-points, further k-points of its own for the field's response): 96 s on 16 vCPUs (Intel Xeon).", "r²SCAN DFPT Γ-point phonons with their ground state (28 atoms, 72 k-points): 5.7 min on 16 vCPUs (Intel Xeon).", "r²SCAN DFPT Raman tensors and χ⁽²⁾ with their ground state (28 atoms, 12 k-points, 48-point k-mesh for the density and further k-points of its own for the field's response): 7.4 min on 16 vCPUs (Intel Xeon).", "Together these used 3.9 vCPU-hours."]}}